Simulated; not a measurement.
{"formula": "Hf3Ru4Ga", "space_group": "Pmmm", "property": "Bader charges", "method": {"name": "r²SCAN, with Bader's analysis of the density", "program": "our DFT code", "known_error": "In our tests on over 100 crystals, our DFT code's and VASP's mean charges of an element differed by 0.01 e in the median, and by about 0.3 e at most, in perchlorates, where our DFT code's match a calculation with all the electrons."}, "notes": ["Sites are numbered by element in the order of the structure's list, and are given only where an element's atoms differ by 0.05 e or more.", "A Bader charge is not an oxidation state: in a salt it's usually smaller, and in an alloy it also counts how the atoms share the space.", "Our own script averages the atoms' charges, and gives any maximum of the density on a bond between two like atoms of a non-metal or metalloid to those atoms.", "Electrons between the atoms, as in an electride, count as an atom's unless the density has a maximum there.", "The values leave out spin–orbit coupling."], "structure": {"cell": {"a": 3.216, "b": 4.455, "c": 8.935}, "sites": [["Hf", "1a", 0, 0, 0], ["Hf", "2r", 0, 0.5, 0.2617], ["Ru", "1f", 0.5, 0.5, 0], ["Ru", "1h", 0.5, 0.5, 0.5], ["Ru", "2s", 0.5, 0, 0.2551], ["Ga", "1c", 0, 0, 0.5]], "relaxed_in": "r²SCAN", "starting_structure": "a calculated one from the Alexandria database"}, "values": {"mean_charges_e": {"Hf": 1.6, "Ru": -1.27, "Ga": 0.28}, "charges_of_unlike_sites_e": {"Ru1": -1.48, "Ru2": -1.04, "Ru3": -1.27}, "mean_basin_volumes_Å3": {"Hf": 12.4, "Ru": 19.4, "Ga": 13.0}}, "ground_state": {"method": "r²SCAN", "program": "our DFT code", "energy_above_hull_meV_per_atom": 11, "magnetic_order": "none"}, "notes_on_the_results": {"notes": ["The remaining notes are on the crystal's structure and ground state.", "The crystal lies 11 meV per atom above another structure of this formula, one built by analogy with a form of Hf₃Ru₄In, in space group R-3m."]}, "run_times": {"this_property": ["Our DFT code, r²SCAN single point with Bader charges (8 atoms, 640 k-points): 38 s on 4 vCPUs (AMD EPYC)."]}}